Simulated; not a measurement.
{"formula": "C14H30N4O10", "space_group": "P-1", "property": "band gap", "method": {"name": "HSE06, without phonons or spin–orbit coupling, but for the values that name the coupling", "program": "dft", "known_error": "In our tests on crystals of molecules or rare-gas atoms, HSE06's gap was 2 to 4.6 eV narrower than our G₀W₀'s and 3.8 narrower than one measured band gap, though 0.3 above one edge of absorption."}, "notes": ["Coordinates of k are in the reciprocal axes of the conventional cell."], "values": {"band_gap_eV": 4.49, "gap_type": "direct", "valence_top_at": "zone-boundary point k = (0, 0.5, 0)", "conduction_bottom_at": "zone-boundary point k = (0, 0.5, 0)", "least_direct_gap_eV": 4.49, "band_gap_with_spin_orbit_eV": 4.49}, "structure": {"cell": {"a": 7.88, "b": 7.997, "c": 9.022, "alpha": 116.63, "beta": 94.51, "gamma": 99.46}, "sites": [["C", "2i", 0.0567, 0.0385, 0.3759], ["C", "2i", 0.1064, 0.0811, 0.6584], ["C", "2i", 0.0849, 0.5319, 0.3148], ["C", "2i", 0.1649, 0.1198, 0.5321], ["C", "2i", 0.2061, 0.1726, 0.835], ["C", "2i", 0.2765, 0.8035, 0.0792], ["C", "2i", 0.3437, 0.2402, 0.558], ["H", "2i", -0.0187, 0.4154, 0.3021], ["H", "2i", 0.0456, 0.5832, 0.2271], ["H", "2i", 0.1041, 0.0686, 0.2789], ["H", "2i", 0.1101, 0.6467, 0.4435], ["H", "2i", 0.139, 0.7308, 0.04], ["H", "2i", 0.233, 0.3775, 0.1468], ["H", "2i", 0.2777, 0.3867, 0.3397], ["H", "2i", 0.2952, 0.9402, 0.0769], ["H", "2i", 0.3232, 0.8275, 0.2054], ["H", "2i", 0.3107, 0.8525, 0.737], ["H", "2i", 0.345, 0.5438, 0.9436], ["H", "2i", 0.3567, 0.5717, 0.3063], ["H", "2i", 0.355, 0.6799, 0.8438], ["H", "2i", 0.4252, 0.7159, 0.6261], ["H", "2i", 0.5102, 0.7426, 0.0095], ["O", "2i", 0.1903, 0.3391, 0.9337], ["O", "2i", 0.289, 0.0758, 0.8791], ["O", "2i", 0.3193, 0.7172, 0.6777], ["O", "2i", 0.3802, 0.2763, 0.44], ["O", "2i", 0.4463, 0.2935, 0.6928], ["N", "2i", 0.2468, 0.4612, 0.2761], ["N", "2i", 0.3791, 0.6822, 0.9614]], "relaxed_in": "r²SCAN+rVV10", "starting_structure": "a measured one from the Crystallography Open Database"}, "ground_state": {"method": "r²SCAN+rVV10", "program": "dft", "energy_above_hull_meV_per_atom": 99, "band_gap_eV": 3.5, "magnetic_order": "none"}, "notes_on_the_results": {"notes": ["The valence bands are as high at the zone-boundary point k = (0, 0, 0.5), to within 0.01 eV.", "Spin–orbit coupling doesn't change the gap in r²SCAN on this structure, and so is taken not to change HSE06's.", "The remaining notes are on the crystal's structure and ground state.", "Its volume ends 5% smaller than in the measured structure from which it began. The calculation leaves out thermal and zero-point expansion."]}, "run_times": {"this_property": ["HSE06 single point with band energies (58 atoms, 12 k-points, bands at 7 k-points): 14 s on 16 vCPUs (AMD EPYC).", "r²SCAN single point, 2 runs (58 atoms): 10 s (3×3×3 k-mesh) and 14 s (96 k-points) on 16 vCPUs.", "r²SCAN single point with band energies, 2 runs (58 atoms, 3×3×3 k-mesh): 7 s (bands at 47 k-points) and 29 s (bands at 106 k-points) on 16 vCPUs.", "r²SCAN+SOC single point with band energies (58 atoms, 3×3×3 k-mesh, with a search for the band edges over many further k-points): 29 s on 16 vCPUs (Intel Xeon).", "Together these used 27 vCPU-minutes.", "Of these, the runs added for a study of the band edges with spin–orbit coupling (methods run: r²SCAN, r²SCAN+SOC) used 24 vCPU-minutes.", "A calculation may also rest on runs that weren't added for it."]}}